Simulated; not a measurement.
{"material": "amorphous SiO₂/largely crystalline HfO₂ with an oxide layer of Nb, at 3.6×10¹⁴ cations/cm²", "family": "thinner and thicker dipole layers between amorphous silica and largely crystalline hafnia", "design": {"dopant": "Nb", "codopant": null, "share": 50, "cations": 4}, "added_cations_1e14_per_cm2": {"Nb": 3.63}, "method": "Learned potentials made this structure. NEP89 quenched the two films, and PET-MAD relaxed them, and then, with every mass set to 25 u, melted the middle of the stack at 5000 K, held it at 3200 K for 4.5 ps, cooled it to 1400 K in 9 ps and then to 100 K, and relaxed it. r²SCAN at 500 eV (PAW, Γ point, dipole correction) then relaxed it for up to 12 steps, towards 0.12 eV/Å. Atoms tagged 0 stayed where the potentials put them, and those tagged 2 moved as one body. The undoped stacks' and crystalline oxides' values were calculated beforehand in the DFT code, with the same PAW files. A threshold shift is the vacuum step of a blank, which is the same stack with a layer of HfO₂, less this stack's. The blank's layer has as many cations as this one. What HSE06 adds to the blank is taken from a blank with eight. No cell was tested for whether bonds still join the silica to the hafnia.", "check_against_measurements": "At this dose the method failed its check. With La, Al and Y, mean shifts from the blank were 0.165 V off, where predicting no shift gives 0.166, though the three came out in the measured order. From the stack with no layer, which wasn't the check's zero, they were 0.05 V off. The measured values were interpolated or scaled from other doses, and the other elements and quantities are unchecked at this one. No measured shift was compared for Nb.", "limits": "There is no silicon channel, gate metal or fixed charge, and the layer was put at the interface by hand. The potentials have no explicit long-range electrostatics. PET-MAD's energies favour large dipoles more than r²SCAN's do, so it probably exaggerates differences between layers. The slab's free faces can set its gap. The melt's height is fixed by an assumed volume for each oxide, which the added thickness mostly repeats.", "note": "This is one small glass. Its step scatters from glass to glass by 0.6 to 1.2 V, depending on the layer, so only the mean of many is a prediction. A state's shares are as the DFT code divides it among the atoms, and another division would give other shares.", "zero_of_the_shifts": "The blank only adds HfO₂ to HfO₂, which should shift nothing, yet its vacuum step lies 0.21 ± 0.05 V from that of the stack with no layer, for an unknown cause. So the zero of these shifts is unsure by about that much, and those from the blank were mostly more negative than the measured ones.", "threshold_shift_of_all_cells_V": {"mean": -0.245, "standard_error": 0.067, "cells": 128, "mean_from_the_stack_with_no_layer": -0.032}, "r2SCAN": {"vacuum_step_hafnia_less_silica_eV": -3.18, "slab_gap_eV": 1.664, "highest_filled_state_shares": {"O": 0.95, "Si": 0.05, "Hf": 0.0, "Nb": 0.0}, "lowest_empty_state_shares": {"O": 0.33, "Si": 0.01, "Hf": 0.09, "Nb": 0.57}, "threshold_shift_V": 1.312, "largest_force_left_eV_per_angstrom": 0.102, "dopants": {"Nb": {"effective_coordination_number": 4.64, "oxygen_bond_angstrom": 1.925, "share_of_its_oxygens_on_Si": 0.25, "share_of_its_oxygens_on_Hf": 0.75}}, "Si_O_Si_bridges": 43, "oxygens_on_one_Si": 11, "O_O_bonds": 0}, "structure_from_the_learned_potentials": {"cell_angstrom": [10.5, 10.5, 28.0], "elements": "O O O O Si O O Si Si Si O O Si O O O O Si Si O O O O O Si Si O Si O O O O O Si Si Si O Si Si Si Si O O O O O O Si O O O O O O O O O O Si Si Si O O Si O O Si O O O Si O O O Hf O O Hf O O O Hf O O Hf O Hf Hf O O O O Hf Hf Hf O O O Hf Hf O O O O O O O Hf Hf Hf Hf O O Hf Hf O O O O Hf O O Hf Hf O Hf O Hf O O O Hf O O O O O O Hf O O O O O O Nb O O Nb O Nb O O O O O Nb O", "tags": "01001011111001110110111010011010100000000111001001101010000100000110111021211212122221222112111221122222221111111222111112112112121212122222121111111111111111", "positions_angstrom": [[6.782, 2.084, 7.394], [9.737, 8.59, 10.478], [2.41, 1.189, 8.192], [6.141, 0.869, 5.155], [0.357, 9.121, 11.573], [6.708, 7.78, 6.423], [4.917, 7.7, 11.889], [10.327, 2.213, 10.729], [10.129, 5.178, 9.667], [6.331, 8.462, 12.007], [2.924, 5.88, 12.059], [4.824, 8.987, 5.276], [7.979, 6.825, 6.841], [5.341, 2.19, 11.952], [4.67, 5.941, 10.028], [0.984, 5.796, 10.293], [10.348, 5.186, 8.076], [2.131, 0.569, 9.79], [8.561, 7.662, 9.831], [9.706, 1.882, 7.797], [1.267, 2.03, 10.092], [5.936, 9.982, 12.513], [8.877, 6.104, 10.202], [5.014, 4.557, 7.592], [4.726, 2.026, 10.407], [10.426, 5.354, 6.461], [1.465, 5.712, 6.009], [1.361, 6.236, 11.801], [2.161, 9.454, 9.166], [2.702, 5.34, 8.287], [9.77, 3.737, 10.327], [10.083, 3.88, 5.905], [0.358, 5.427, 12.763], [9.359, 0.531, 8.631], [7.016, 2.098, 5.782], [4.957, 0.007, 5.883], [5.346, 5.989, 5.333], [6.513, 0.741, 8.252], [1.21, 9.049, 7.915], [5.143, 7.518, 5.943], [9.977, 2.309, 6.25], [7.208, 8.19, 10.645], [10.139, 2.286, 12.333], [10.106, 9.551, 12.985], [9.336, 6.486, 5.966], [7.905, 10.429, 8.27], [3.567, 0.919, 10.527], [2.366, 6.455, 7.16], [0.948, 1.643, 5.916], [5.28, 3.28, 14.438], [5.983, 1.297, 9.662], [7.331, 5.355, 7.03], [9.038, 6.046, 15.042], [8.602, 1.874, 5.442], [4.226, 3.449, 9.756], [1.222, 7.476, 7.705], [6.362, 3.542, 5.381], [3.753, 7.246, 6.806], [2.174, 0.802, 6.596], [4.448, 6.17, 11.632], [5.979, 4.816, 6.311], [10.334, 9.829, 8.19], [5.356, 10.391, 7.48], [4.13, 4.898, 8.908], [1.809, 9.721, 6.567], [1.237, 7.828, 11.994], [6.134, 4.581, 13.864], [3.577, 0.885, 5.775], [9.323, 1.051, 10.158], [5.33, 5.252, 12.636], [10.117, 9.783, 14.555], [8.545, 7.534, 8.161], [7.663, 5.565, 21.019], [10.111, 2.909, 17.253], [2.411, 6.684, 21.316], [0.474, 5.578, 17.728], [4.298, 4.402, 16.944], [9.413, 1.432, 21.317], [7.938, 10.023, 17.631], [7.661, 8.091, 20.827], [2.234, 4.55, 15.587], [4.161, 4.1, 22.415], [4.153, 2.844, 20.832], [5.912, 8.056, 22.778], [2.411, 1.435, 21.317], [6.293, 5.652, 15.156], [5.913, 6.682, 21.31], [4.161, 9.349, 22.413], [2.414, 5.25, 22.845], [7.407, 2.007, 17.085], [6.142, 0.524, 15.166], [0.658, 8.09, 20.829], [7.502, 8.328, 18.695], [3.556, 2.923, 15.514], [4.151, 3.015, 18.711], [5.915, 5.248, 22.839], [0.66, 2.841, 20.834], [3.924, 9.848, 16.948], [5.914, 0.465, 17.241], [5.912, 1.433, 21.315], [9.412, 2.805, 22.787], [2.409, 8.057, 22.785], [5.912, 10.497, 22.842], [2.413, 10.499, 22.843], [4.161, 0.318, 21.023], [7.661, 2.841, 20.831], [5.82, 4.238, 18.915], [9.671, 4.707, 16.486], [7.502, 3.069, 18.772], [0.847, 2.398, 18.741], [4.001, 8.335, 18.583], [7.915, 4.718, 17.538], [5.707, 9.439, 18.672], [0.661, 9.346, 22.414], [7.662, 9.345, 22.412], [9.412, 10.495, 22.844], [7.581, 4.158, 13.33], [4.555, 1.966, 17.02], [6.014, 6.902, 19.118], [9.175, 1.013, 16.984], [9.325, 7.428, 19.014], [7.662, 0.316, 21.025], [9.557, 3.984, 13.099], [5.936, 5.661, 17.375], [9.411, 8.054, 22.781], [0.799, 7.568, 18.555], [2.1, 9.192, 18.525], [7.663, 4.099, 22.412], [5.918, 1.661, 19.149], [9.411, 5.248, 22.841], [2.292, 3.94, 18.401], [0.662, 4.097, 22.418], [2.611, 1.551, 19.211], [5.911, 2.808, 22.783], [3.666, 1.274, 14.136], [0.662, 0.314, 21.024], [0.664, 5.563, 21.025], [2.41, 2.808, 22.789], [9.414, 6.682, 21.312], [4.153, 8.093, 20.829], [9.28, 1.844, 19.241], [4.161, 5.567, 21.024], [4.212, 6.836, 17.242], [1.084, 9.619, 15.345], [7.146, 7.784, 13.297], [2.506, 5.582, 17.11], [7.112, 7.431, 16.84], [1.214, 10.382, 11.143], [7.783, 7.325, 15.008], [9.534, 0.681, 15.103], [5.351, 1.048, 13.501], [10.006, 3.632, 14.904], [0.45, 0.443, 17.837], [2.14, 1.641, 16.354], [9.062, 8.686, 15.206], [2.492, 6.703, 19.208], [2.058, 10.347, 16.792], [1.763, 7.314, 16.748]]}, "structure_after_r2SCAN": {"cell_angstrom": [10.5, 10.5, 28.0], "elements": "O O O O Si O O Si Si Si O O Si O O O O Si Si O O O O O Si Si O Si O O O O O Si Si Si O Si Si Si Si O O O O O O Si O O O O O O O O O O Si Si Si O O Si O O Si O O O Si O O O Hf O O Hf O O O Hf O O Hf O Hf Hf O O O O Hf Hf Hf O O O Hf Hf O O O O O O O Hf Hf Hf Hf O O Hf Hf O O O O Hf O O Hf Hf O Hf O Hf O O O Hf O O O O O O Hf O O O O O O Nb O O Nb O Nb O O O O O Nb O", "tags": "01001011111001110110111010011010100000000111001001101010000100000110111021211212122221222112111221122222221111111222111112112112121212122222121111111111111111", "positions_angstrom": [[6.782, 2.084, 7.394], [9.769, 8.544, 10.4], [2.41, 1.189, 8.192], [6.141, 0.869, 5.155], [0.38, 9.1, 11.469], [6.708, 7.78, 6.423], [4.9, 7.723, 11.828], [10.368, 2.185, 10.722], [10.138, 5.186, 9.66], [6.308, 8.491, 11.868], [2.953, 5.876, 12.003], [4.824, 8.987, 5.276], [7.979, 6.825, 6.841], [5.364, 2.262, 11.873], [4.7, 5.974, 9.967], [0.986, 5.834, 10.257], [10.348, 5.186, 8.076], [2.145, 0.572, 9.767], [8.567, 7.639, 9.796], [9.706, 1.882, 7.797], [1.298, 2.048, 10.071], [5.918, 10.018, 12.301], [8.868, 6.084, 10.207], [5.014, 4.557, 7.592], [4.714, 2.04, 10.352], [10.426, 5.354, 6.461], [1.465, 5.712, 6.009], [1.398, 6.262, 11.754], [2.166, 9.449, 9.164], [2.702, 5.34, 8.287], [9.815, 3.756, 10.399], [10.083, 3.88, 5.905], [0.416, 5.459, 12.731], [9.359, 0.531, 8.631], [7.016, 2.098, 5.782], [4.957, 0.007, 5.883], [5.346, 5.989, 5.333], [6.513, 0.741, 8.252], [1.21, 9.049, 7.915], [5.143, 7.518, 5.943], [9.977, 2.309, 6.25], [7.199, 8.205, 10.538], [10.205, 2.248, 12.322], [10.027, 9.476, 12.825], [9.336, 6.486, 5.966], [7.905, 10.429, 8.27], [3.574, 0.921, 10.533], [2.366, 6.455, 7.16], [0.948, 1.643, 5.916], [5.307, 3.259, 14.285], [5.979, 1.304, 9.65], [7.331, 5.355, 7.03], [9.04, 6.03, 14.747], [8.602, 1.874, 5.442], [4.192, 3.461, 9.75], [1.222, 7.476, 7.705], [6.362, 3.542, 5.381], [3.753, 7.246, 6.806], [2.174, 0.802, 6.596], [4.462, 6.189, 11.558], [5.979, 4.816, 6.311], [10.334, 9.829, 8.19], [5.356, 10.391, 7.48], [4.13, 4.898, 8.908], [1.809, 9.721, 6.567], [1.308, 7.858, 11.931], [6.172, 4.542, 13.693], [3.577, 0.885, 5.775], [9.329, 1.057, 10.156], [5.374, 5.25, 12.495], [10.117, 9.759, 14.372], [8.545, 7.534, 8.161], [7.665, 5.547, 20.72], [10.038, 2.935, 17.048], [2.413, 6.666, 21.017], [0.486, 5.581, 17.461], [4.284, 4.408, 16.694], [9.415, 1.414, 21.018], [7.932, 10.028, 17.39], [7.663, 8.073, 20.528], [2.238, 4.559, 15.296], [4.163, 4.082, 22.117], [4.155, 2.826, 20.534], [5.914, 8.039, 22.48], [2.413, 1.417, 21.018], [6.335, 5.634, 14.96], [5.915, 6.665, 21.012], [4.163, 9.331, 22.115], [2.416, 5.232, 22.546], [7.39, 2.016, 16.808], [6.163, 0.481, 14.959], [0.66, 8.072, 20.53], [7.493, 8.334, 18.423], [3.542, 2.92, 15.248], [4.148, 3.021, 18.424], [5.917, 5.23, 22.54], [0.662, 2.823, 20.536], [3.934, 9.855, 16.686], [5.907, 0.468, 16.992], [5.914, 1.415, 21.016], [9.414, 2.787, 22.488], [2.411, 8.039, 22.486], [5.914, 10.479, 22.543], [2.415, 10.481, 22.544], [4.163, 0.3, 20.724], [7.663, 2.823, 20.532], [5.827, 4.22, 18.637], [9.674, 4.716, 16.21], [7.519, 3.073, 18.478], [0.856, 2.369, 18.432], [4.004, 8.326, 18.286], [7.915, 4.73, 17.277], [5.703, 9.423, 18.416], [0.663, 9.328, 22.115], [7.664, 9.327, 22.113], [9.414, 10.478, 22.545], [7.603, 4.094, 13.159], [4.548, 1.969, 16.754], [5.998, 6.894, 18.846], [9.15, 1.016, 16.724], [9.32, 7.407, 18.73], [7.664, 0.298, 20.726], [9.58, 4.006, 12.884], [5.938, 5.644, 17.106], [9.413, 8.036, 22.483], [0.786, 7.548, 18.241], [2.089, 9.171, 18.195], [7.665, 4.081, 22.113], [5.924, 1.661, 18.877], [9.413, 5.23, 22.542], [2.283, 3.931, 18.127], [0.664, 4.079, 22.119], [2.624, 1.525, 18.921], [5.913, 2.79, 22.484], [3.651, 1.244, 13.971], [0.664, 0.296, 20.725], [0.666, 5.545, 20.726], [2.412, 2.79, 22.49], [9.416, 6.664, 21.013], [4.155, 8.075, 20.53], [9.277, 1.792, 18.971], [4.163, 5.549, 20.725], [4.213, 6.843, 16.947], [1.127, 9.656, 15.077], [7.157, 7.865, 13.155], [2.509, 5.586, 16.81], [7.093, 7.442, 16.602], [1.198, 10.405, 11.104], [7.818, 7.338, 14.812], [9.511, 0.66, 14.863], [5.346, 1.041, 13.32], [10.018, 3.601, 14.693], [0.435, 0.429, 17.551], [2.099, 1.708, 16.183], [9.144, 8.647, 15.123], [2.489, 6.71, 18.912], [2.078, 10.382, 16.526], [1.745, 7.287, 16.423]]}, "run_times": ["melt and quench of 2 cells with the learned potential PET-MAD, 64 runs (158 atoms): 1,985 to 5,702 s each on 4 vCPUs (AMD EPYC, Intel Xeon).", "r²SCAN relaxation, 128 runs (158 atoms): 85 to 743 s each on 16 vCPUs (AMD EPYC, Intel Xeon).", "HSE06 single point, 4 runs (158 atoms): 402 to 542 s each on 16 vCPUs (AMD EPYC)."]}